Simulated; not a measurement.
{"formula": "TaS3", "space_group": "C2/m", "property": "surface energy and work function", "of": {"face": "(2 0 -1)", "termination": "S, with S at 0.37 Å and Ta at 0.68 Å beneath it as cut"}, "method": {"name": "r²SCAN+rVV10 on a slab", "program": "dft", "known_error": "In our r²SCAN tests, work functions were 0.2 eV too low on average and up to 0.7 (37 faces of 16 crystals), and five elements' mean surface energies within 21% of measurement; compounds' are untested."}, "notes": ["The surface stress is rough: in our test on one face of a metal, it went from 0.8 to 1.9 N/m with the mesh and the thickness.", "Layers, chains or molecules can stay where the learned potential left them, with forces under the limit, so the outer atoms' moves are unsure.", "The cut breaks 4.1 Ta–S (2.59 Å) bonds per nm², for the two new faces together.", "The slab is bare and stoichiometric. A learned potential (PET-OMat) chose its cut and starting positions, from which r²SCAN+rVV10 relaxed it. A reconstruction may have been missed, and no other thickness was tried.", "The values leave out spin–orbit coupling."], "structure": {"cell": {"a": 20.056, "b": 3.348, "c": 15.172, "beta": 112.26}, "sites": [["Ta", "4i", 0.151, 0, 0.4506], ["Ta", "4i", 0.1512, 0, 0.951], ["Ta", "4i", 0.3276, 0, 0.7883], ["S", "4i", 0.1033, 0, 0.269], ["S", "4i", 0.1029, 0, 0.0849], ["S", "4i", 0.2741, 0, 0.592], ["S", "4i", 0.2689, 0, 0.2599], ["S", "4i", 0.2738, 0, 0.9316], ["S", "4i", 0.3804, 0, 0.1832], ["S", "4i", 0.3795, 0, 0.446], ["S", "4i", 0.4493, 0, 0.1091], ["S", "4i", 0.45, 0, 0.5889]], "relaxed_in": "r²SCAN+rVV10", "starting_structure": "a measured one from the Crystallography Open Database", "slab": {"atoms": 48, "thickness_A": 19.2, "surface_cell": {"a": 3.35, "b": 14.77, "gamma": 83.5}}}, "values": {"surface_energy_J_per_m2": 0.43, "work_function_eV": 4.53, "tensile_surface_stress_averaged_over_directions_N_per_m": 0.5, "outer_atoms_move_out_from_slab_middle_A": {"S": 0.04}}, "ground_state": {"method": "r²SCAN+rVV10", "program": "dft", "energy_above_hull_meV_per_atom": 0, "magnetic_order": "none"}, "notes_on_the_results": {"notes": ["Another cut of this face gives 0.45 J/m², as the mean of its two sides."]}, "run_times": {"this_property": ["The learned potential PET-OMat, first guess at the structure, which DFT may not use (24 atoms): 12 s on 4 vCPUs (AMD EPYC).", "The learned potential PET-OMat, screening and relaxations of candidate slabs, 4 runs: from 2.7 min (at most 112 atoms, 1 face) to 5.7 min (at most 112 atoms, 12 faces) on 16 vCPUs, summing to 18 min.", "r²SCAN+rVV10 relaxation in a fixed cell, 4 runs (cell with vacuum): from 27 s (48 atoms, 33 k-points, 5 steps) to 5.0 min (72 atoms, 22 k-points, 9 steps) on 16 vCPUs, summing to 9.5 min.", "r²SCAN+rVV10 single point, 7 runs: from 46 s (24 atoms, 476 k-points) to 3.4 min (72 atoms, 34 k-points, cell with vacuum) on 16 vCPUs (AMD EPYC), summing to 10 min.", "Together these used 10 vCPU-hours.", "These runs were for 4 cuts of its faces together."]}}